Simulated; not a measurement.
{"material": "amorphous InGaZnO₄", "defect": "Mo in place of In", "method": "These results are calculated by density functional theory, in the hybrid HSE06 unless a key names another functional. The film is modelled by 6 periodic cells, with no surface, which were chosen from 8 for a low energy and a wide gap. First the learned potential PET-MAD-S 1.6 quenched them from the melt at about 60 K/ps, with springs to keep hot anions from pairing. r²SCAN then aged each by keeping whichever of over 100 local disturbances lowered it, and r²SCAN+rVV10 relaxed it to zero stress. Plain r²SCAN then relaxed its atoms once more. Each site is a random In atom of a cell. The film only relaxes about the defect, and isn't melted or annealed with it, so an impurity that was there during growth may be bonded otherwise. Our plane-wave PAW DFT code relaxed each charge at fixed volume and spin, first in r²SCAN (500 eV) from distorted starts and from the neighbouring charges' structures, and then in HSE06 (450 eV) from the best of those, at the k-point (¼, ¼, ¼), with Γ too for the band edges. Spin–orbit coupling and zero-point motion are left out. Charged cells have Kumagai and Oba's correction, and vertical levels that of Gake et al., both in our own code, with the film's dielectric constants from perturbation theory in r²SCAN, at Γ in one to three of its cells.", "known_error": "In our tests, mostly on vacancies, H and main-group guests in oxides and nitrides, a site's thermodynamic level in HSE06 moved by 0.05 eV in VASP at the same structures (root mean square), by 0.2 in a cell four times as large, and by 0.2 with 60% more starts, which moved a mean of six sites by 0.1. Most hardly moved, and a few by 1 eV or more. Those starts moved HSE06's vertical levels by 0.4 eV, and formation energies in both HSE06 and r²SCAN by 0.2, apart from two sites in Si₃N₄. Where we compared them, HSE06's gaps of such cells lay from about 1.5 eV under measured ones (SiO₂ and AlN) to about 1 over (Nb₂O₅), so whether a level near an edge is in a real film's gap isn't settled.", "check_against_measurements": "In HSE06, eleven vertical levels in amorphous oxides were 0.9 eV from measured absorption, photoemission and detrapping energies (root mean square), which misses our bar of 0.6, though an absorption also has the attraction that these leave out. The error in a change was 1.2 eV, against 2.1 for predicting none. HSE06's thermodynamic levels in two silicate glasses failed against redox potentials in melts: under 80% of pairs were in order, and changes were worse than predicting none. A melt compensates each charge and these cells don't, and the errors follow the defect's charge, by about 1 eV for each unit.", "definitions": "A level is the Fermi level at which two relaxed charges are equal in energy, whatever barrier lies between them. A vertical level keeps the atoms of its first charge, and has no attraction between electron and hole. Each method's edges are its own highest filled and lowest empty levels of the same cell with nothing added. They can be tail states, and they and the film's own traps can lie on the miscoordinated atoms that a fast quench leaves. U is the level at which a charge gains an electron less that at which it loses one. It is given only at sites where every carrier is on or beside the defect, and the spin on the Mo changes in both steps with no bond between anions made or broken, so its mean needn't be the difference of the mean levels. A carrier counts as spread if under about half of it lies in a sphere of 15 atoms' volume. So small a cell can't hold a shallow, hydrogen-like state. A state with no unpaired electron is spin-restricted. Each method has its own state of each charge, which is the lowest that it found, except that one with a spread carrier has to be 0.7 eV lower to count, and one with a carrier trapped elsewhere 0.5 eV. Charges that weren't tried can be lower, as the film itself can trap further carriers. A bond is any contact within 0.45 Å of the covalent radii's sum that no third atom bridges at over 80°. Formation energies have the Fermi level at the method's own valence edge, and exchange atoms with bcc Mo and tetragonal In. They leave out what the glass itself gained, where undoing the defect shows a gain. If the Mo held all the change, its formal valence would be the charge plus 3. An atom's spin or share is that in its Voronoi cell.", "charges_tried": ["+3", "+2", "+1", "0", "−1"], "site": "3 of 6", "place_angstrom": [10.08, 5.67, 8.34], "bonds_of_the_In_that_was_there_in_r2scan": "O at 2.07, O at 2.10, O at 2.10, O at 2.13, O at 2.15 Å", "the_host_cells_atoms_by_number_of_bonds_in_r2scan": {"Ga": {"4": 9, "5": 6}, "In": {"5": 5, "6": 10}, "O": {"3": 24, "4": 36}, "Zn": {"4": 10, "5": 5}}, "structure_before_relaxing_made_from_the_r2scan_host": {"lattice_angstrom": [[11.193, -0.262, -0.136], [-0.263, 10.803, -0.078], [-0.131, -0.079, 10.673]], "positions_angstrom": {"Ga1": [0.13, 7.38, 0.63], "Ga2": [2.57, 9.74, 6.59], "Ga3": [3.86, 1.04, 4.49], "Ga4": [5.54, 6.13, 0.78], "Ga5": [6.96, 1.76, 7.5], "Ga6": [9.32, 9.32, 11.38], "Ga7": [7.17, 3.53, 2.09], "Ga8": [4.3, 9.15, 3.38], "Ga9": [9.48, 0.46, 6.67], "Ga10": [1.56, 3.1, 3.45], "Ga11": [9.74, 8.74, 3.86], "Ga12": [3.21, 8.13, 0.65], "Ga13": [6.94, 7.1, 3.56], "Ga14": [5.36, 2.3, 10.32], "Ga15": [8.97, 8.47, 6.85], "In16": [2.09, 1.77, 6.79], "In17": [7.76, 2.2, 4.61], "In18": [4.68, 3.79, 7.03], "In19": [1.55, 6.71, 3.29], "In20": [4.29, 6.9, 5.77], "In21": [10.52, 3.91, 1.05], "In22": [4.56, 4.21, 3.6], "In23": [0.8, 10.43, 9.0], "In24": [3.47, 1.12, 1.37], "In25": [7.38, 5.16, 6.05], "In26": [1.71, 4.87, 6.41], "In27": [4.36, 10.01, 8.98], "In28": [6.05, 9.75, 5.97], "In29": [10.47, 2.58, 8.89], "O30": [6.67, 5.79, 10.16], "O31": [5.87, 8.57, 9.52], "O32": [6.16, 5.68, 4.44], "O33": [0.9, 1.2, 2.87], "O34": [2.98, 0.22, 8.07], "O35": [9.38, 7.53, 10.98], "O36": [10.04, 7.03, 6.79], "O37": [8.85, 4.21, 4.88], "O38": [2.71, 8.86, 9.72], "O39": [5.22, -0.16, 4.45], "O40": [5.42, 5.82, 7.2], "O41": [2.51, 4.77, 2.8], "O42": [8.6, 4.72, 1.95], "O43": [3.66, 4.84, 5.39], "O44": [9.15, 9.92, 8.02], "O45": [8.77, 7.16, 3.83], "O46": [5.62, 4.69, 1.85], "O47": [3.22, 7.77, 4.12], "O48": [0.42, 6.83, 9.6], "O49": [-0.2, 3.56, 3.12], "O50": [3.35, 2.34, 3.22], "O51": [8.77, 1.85, 7.92], "O52": [-0.13, 6.12, 1.99], "O53": [9.45, 4.27, 9.84], "O54": [0.45, 5.91, 4.91], "O55": [8.03, 5.49, 7.95], "O56": [7.86, 10.2, 0.2], "O57": [9.86, 1.55, 5.19], "O58": [4.2, 8.91, 6.79], "O59": [9.37, 9.59, 5.44], "O60": [5.9, 2.95, 8.68], "O61": [3.92, 3.08, 0.32], "O62": [7.15, 2.77, 0.35], "O63": [11.04, 4.04, 7.35], "O64": [5.83, 8.32, 4.36], "O65": [7.58, 0.6, 5.98], "O66": [0.3, 1.29, 7.91], "O67": [6.65, 3.17, 6.26], "O68": [9.58, 9.92, 2.47], "O69": [3.78, 6.37, 0.36], "O70": [10.19, 1.86, 0.18], "O71": [6.25, 0.13, 8.1], "O72": [2.97, 10.47, 2.74], "O73": [1.63, 8.0, 1.54], "O74": [8.46, 1.89, 2.61], "O75": [1.28, 3.08, 5.32], "O76": [-0.26, 9.97, 10.75], "O77": [1.03, 9.05, 7.35], "O78": [1.89, 1.07, 10.51], "O79": [2.33, 6.77, 6.89], "O80": [4.07, 2.02, 6.03], "O81": [2.71, 3.54, 7.93], "O82": [0.37, 8.59, 4.12], "O83": [4.63, 8.82, 1.57], "O84": [7.16, 8.22, 7.02], "O85": [6.14, 2.79, 3.45], "O86": [6.78, 7.31, 1.72], "O87": [5.08, 0.62, 0.07], "O88": [1.14, 3.99, 0.0], "O89": [2.34, 0.1, 5.33], "Zn90": [9.83, 5.36, 3.58], "Zn91": [2.28, 2.82, 9.67], "Zn92": [7.39, 9.79, 8.87], "Zn93": [10.49, 3.36, 5.53], "Zn94": [0.44, 1.03, 1.0], "Zn95": [2.74, 4.76, 0.84], "Zn96": [8.29, 6.26, 0.84], "Zn97": [6.44, 6.92, 8.48], "Zn98": [6.34, 9.05, 0.74], "Zn99": [7.48, 4.16, 9.4], "Zn100": [1.2, 10.24, 3.52], "Zn101": [8.39, 1.27, 0.77], "Zn102": [10.22, 1.29, 3.25], "Zn103": [0.48, 7.66, 5.94], "Zn104": [1.86, 7.53, 8.55], "Mo105": [10.08, 5.67, 8.34]}}, "gap_in_hse06_ev": 2.7, "gap_in_r2scan_ev": 1.5, "levels": [{"charges": "+3/+2", "above_valence_edge_in_hse06_ev": 1.48, "below_conduction_edge_in_hse06_ev": 1.22, "above_valence_edge_in_r2scan_ev": 0.91}, {"charges": "+2/+1", "above_valence_edge_in_hse06_ev": 2.21, "below_conduction_edge_in_hse06_ev": 0.49, "above_valence_edge_in_r2scan_ev": 1.46}, {"charges": "+1/0", "above_valence_edge_in_hse06_ev": 3.33, "below_conduction_edge_in_hse06_ev": -0.63, "notes_on_hse06": ["Here it lies above the conduction edge, so charge 0 is at best metastable."]}, {"charges": "0/−1", "above_valence_edge_in_hse06_ev": null, "below_conduction_edge_in_hse06_ev": null, "notes_on_hse06": ["Here there is no value, as a carrier is spread over the cell at charge −1."]}], "vertical_levels": [{"from_charge": "+3", "to_charge": "+2", "above_valence_edge_in_hse06_ev": 2.51, "below_conduction_edge_in_hse06_ev": 0.19}, {"from_charge": "+2", "to_charge": "+3", "above_valence_edge_in_hse06_ev": 0.35, "below_conduction_edge_in_hse06_ev": 2.35}, {"from_charge": "+1", "to_charge": "+2", "above_valence_edge_in_hse06_ev": 1.14, "below_conduction_edge_in_hse06_ev": 1.56}, {"from_charge": "0", "to_charge": "+1", "above_valence_edge_in_hse06_ev": 2.03, "below_conduction_edge_in_hse06_ev": 0.67}], "u_by_charge_in_hse06_ev": {"+2": 0.74, "+1": 1.12}, "states_in_hse06": [{"charge": "+3", "unpaired_electrons": 0, "lowest_of_the_charges_tried_at_fermi_levels": "below 1.48 eV", "formation_energy_in_r2scan_ev": -3.81, "correction_included_in_hse06_ev": 1.36, "bonds_of_the_added_Mo": "O at 1.77, O at 1.80, O at 1.82, O at 1.89, O at 1.96 Å", "unpaired_electrons_tried_in_either_method": [0, 2], "starts": {"HSE06": 1, "r²SCAN": 11}, "largest_force_ev_per_angstrom": 0.013, "relaxed_positions_of_atoms_that_moved_over_0.15_angstrom": {"Ga9": [9.65, 0.29, 6.45], "In29": [10.35, 2.31, 8.86], "O30": [6.71, 5.72, 10.01], "O36": [10.13, 7.04, 7.21], "O48": [0.27, 6.78, 9.52], "O51": [8.38, 2.47, 8.47], "O53": [9.53, 4.88, 9.95], "O55": [8.37, 5.39, 7.82], "O59": [9.5, 9.42, 5.49], "O60": [5.68, 2.91, 8.66], "O63": [10.93, 4.2, 7.62], "O65": [7.73, 0.63, 6.11], "O66": [0.17, 1.25, 7.77], "O70": [10.13, 2.01, 0.18], "O76": [-0.35, 10.11, 10.66], "Zn90": [9.63, 5.46, 3.47], "Zn93": [10.56, 3.4, 4.99], "Zn97": [6.26, 7.0, 8.49], "Zn99": [7.39, 3.97, 9.38], "Zn102": [10.2, 1.15, 3.18]}}, {"charge": "+2", "unpaired_electrons": 1, "carriers": "on or beside the defect", "lowest_of_the_charges_tried_at_fermi_levels": "above 1.48 eV and below 2.21 eV", "formation_energy_in_r2scan_ev": -2.9, "correction_included_in_hse06_ev": 0.63, "bonds_of_the_added_Mo": "O at 1.74, O at 1.89, O at 1.94, O at 1.98, O at 1.99 Å", "atoms_with_most_spin": [{"atom": "Mo105", "spin": 0.78}], "unpaired_electrons_tried_in_either_method": [1], "starts": {"HSE06": 1, "r²SCAN": 9}, "largest_force_ev_per_angstrom": 0.029, "relaxed_positions_of_atoms_that_moved_over_0.15_angstrom": {"In26": [1.82, 4.89, 6.3], "In29": [10.39, 2.41, 8.99], "O36": [10.09, 7.02, 7.07], "O48": [0.23, 6.73, 9.51], "O55": [8.29, 5.35, 7.87], "O63": [11.02, 4.23, 7.37], "O66": [0.44, 1.41, 8.06], "Zn90": [9.7, 5.46, 3.49], "Zn93": [10.56, 3.36, 5.05], "Zn97": [6.3, 7.02, 8.48], "Zn102": [10.17, 1.14, 3.24], "Mo105": [10.14, 5.47, 8.24]}}, {"charge": "+1", "unpaired_electrons": 2, "carriers": "on or beside the defect", "lowest_of_the_charges_tried_at_fermi_levels": "above 2.21 eV", "formation_energy_in_r2scan_ev": -1.44, "correction_included_in_hse06_ev": 0.18, "bonds_of_the_added_Mo": "O at 1.88, O at 1.90, O at 1.98, O at 2.02, O at 2.09 Å", "atoms_with_most_spin": [{"atom": "Mo105", "spin": 1.57}, {"atom": "O36", "spin": 0.1, "from_the_added_atom_angstrom": 2.0, "bonds": "Ga at 1.80, Zn at 1.96, Mo at 2.02 Å"}], "unpaired_electrons_tried_in_either_method": [0, 2], "starts": {"HSE06": 2, "r²SCAN": 11}, "largest_force_ev_per_angstrom": 0.036, "relaxed_positions_of_atoms_that_moved_over_0.15_angstrom": {"Ga9": [9.34, 0.42, 6.58], "O48": [0.21, 6.81, 9.5], "O55": [8.23, 5.46, 7.91], "O66": [0.43, 1.37, 8.04], "Zn93": [10.54, 3.39, 5.26]}}, {"charge": "0", "unpaired_electrons": 3, "carriers": "on or beside the defect", "bonds_of_the_added_Mo": "O at 2.03, O at 2.03, O at 2.06, O at 2.10, O at 2.12 Å", "atoms_with_most_spin": [{"atom": "Mo105", "spin": 2.4}, {"atom": "O36", "spin": 0.11, "from_the_added_atom_angstrom": 2.0, "bonds": "Ga at 1.78, Zn at 1.95, Mo at 2.03 Å"}, {"atom": "O48", "spin": 0.1, "from_the_added_atom_angstrom": 2.1, "bonds": "Ga at 1.81, Zn at 1.90, Mo at 2.12 Å"}], "other_minima": [{"uncorrected_energy_over_this_in_hse06_ev": -0.09, "unpaired_electrons": 1, "carriers": "some spread over the cell"}, {"uncorrected_energy_over_this_in_hse06_ev": -0.09, "unpaired_electrons": 3, "carriers": "some away from the defect"}, {"uncorrected_energy_over_this_in_hse06_ev": 0.11, "unpaired_electrons": 1, "carriers": "some trapped elsewhere in the film"}], "unpaired_electrons_tried_in_either_method": [1, 3], "starts": {"HSE06": 5, "r²SCAN": 12}, "largest_force_ev_per_angstrom": 0.039, "relaxed_positions_of_atoms_that_moved_over_0.15_angstrom": {"Ga9": [9.34, 0.41, 6.59], "O35": [9.44, 7.46, 10.82], "O48": [0.52, 6.68, 9.59], "O66": [0.42, 1.38, 8.05], "O68": [9.59, 9.78, 2.39]}}, {"charge": "−1", "unpaired_electrons": 2, "carriers": "some spread over the cell", "bonds_of_the_added_Mo": "O at 1.88, O at 1.90, O at 1.98, O at 2.02, O at 2.09 Å", "atoms_with_most_spin": [{"atom": "Mo105", "spin": 1.57}, {"atom": "O36", "spin": 0.1, "from_the_added_atom_angstrom": 2.0, "bonds": "Ga at 1.81, Zn at 1.96, Mo at 2.02 Å"}], "other_minima": [{"uncorrected_energy_over_this_in_hse06_ev": 0.14, "unpaired_electrons": 2}, {"uncorrected_energy_over_this_in_hse06_ev": 0.15, "unpaired_electrons": 4}], "unpaired_electrons_tried_in_either_method": [0, 2, 4], "starts": {"HSE06": 6, "r²SCAN": 14}, "largest_force_ev_per_angstrom": 0.01, "relaxed_positions_of_atoms_that_moved_over_0.15_angstrom": {"O32": [6.09, 5.83, 4.47], "O48": [0.19, 6.83, 9.5], "O55": [8.21, 5.47, 7.92], "O64": [5.95, 8.53, 4.18], "O73": [1.63, 7.87, 1.46], "O84": [7.15, 8.11, 6.89], "O88": [1.18, 4.07, 0.13], "Zn93": [10.53, 3.43, 5.23]}}]}